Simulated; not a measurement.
{"formula": "In4AsP3", "space_group": "P-43m", "property": "a dopant's or impurity's charge states, levels and formation energy", "of": {"defect": "F on P's site"}, "series": ["Guests on P's site in In4AsP3 (P-43m)", "F on P's site in different crystals"], "results": {"r²SCAN+rVV10": {"method": {"name": "r²SCAN+rVV10 supercell at one k-point, searched from several starting structures in PBEsol, corrected for its size, and set against HSE06's band edges, with the energies of the states that are stable or nearly so from a larger supercell of 96 atoms at four k-points", "program": "VASP 6.6.1 for the supercells and the alignment of the band edges, and our DFT code for the host's permittivities, gap in HSE06 and competing phases, with our own scripts for the search, the relaxations and the size correction", "known_error": "As it's run here, against 16 measured levels of s and p elements on a site (12 in Si or Ge), this method was 0.09 eV off on average, or 7% of the gap (34% at worst), where guessing mid-gap is 31% off. That passed our mark. It gave no value for 2 more. The tests of the method as it's run here weren't blind: the calculation, and our rules for which values count, were refined after results on those cases had been seen, though nothing was fitted to them. Formation energies were checked only for 8 interstitial 3d metals in Si, and were 0.43 eV (16%) from measured ones on average, and mostly too low.", "formation_energies": "They are VASP's, all raised by 0.04 eV, which is our DFT code's difference from it on single points at a charge of 0, each with its own elements. That is because VASP's PAW files here are lighter."}, "values": {"host_band_gap_in_HSE06_eV": 1.15, "stable_charges": [2, 0], "transition_levels": [{"charges": "+2/0", "above_valence_band_eV": 0.42, "below_conduction_band_eV": 0.73}], "formation_energy_with_fermi_level_at_valence_band_top_eV": {"+2": 0.46, "+1": 1.15, "0": 1.3, "-1": 3.12, "-2": 4.5}, "formation_energy_with_fermi_level_in_mid_gap_eV": 1.3, "growth_for_these_energies": {"favours_the_defect": "most", "chemical_potentials_from_elements_at_0_K_eV": {"F": -3.81, "P": -0.7}, "in_equilibrium_with": ["elemental In", "solid InP from the Materials Project", "solid InF₂ (structure from our own calculations)"]}}, "bader_charges": {"method": "Bader's partition of r²SCAN+rVV10's density in our DFT code, on VASP's structures and spins, in units of e. They are usually much smaller than formal charges.", "by_the_cell's_charge": {"+2": {"guest": -0.81, "atom_that_it_replaces": -0.96, "nearest_neighbours": [{"element": "In", "count": 2, "mean_charge": 1.12, "in_the_perfect_crystal": 0.93}]}, "0": {"guest": -0.83, "atom_that_it_replaces": -0.96, "nearest_neighbours": [{"element": "In", "count": 2, "mean_charge": 1.09, "in_the_perfect_crystal": 0.93}]}}}, "second_code": {"method": "Our DFT code repeated the stable states in r²SCAN+rVV10 as single points on VASP's structures and spins, with its own PAW files and its own energies of the elements. It then searched each for a lower electronic state, with the spin free and the atoms held. The structures, the band edges, any change in a larger supercell and any hydrogen-like estimate are taken from the first calculation, so those aren't checked.", "levels_above_valence_band": {"(+2/0)": {"VASP_eV": 0.42, "dft_eV": 0.43, "difference_as_percent_of_the_gap": 0.6}}, "formation_energy_from_the_elements_in_mid_gap": {"VASP_eV": -1.84, "dft_eV": -1.81, "difference_as_percent": 2.0}, "search_by_charge": {"+2": "It found no state more than 0.05 eV lower.", "0": "It found no state more than 0.05 eV lower."}}, "g0w0": {"method": "Our DFT code ran G₀W₀ from r²SCAN, without spin–orbit coupling, on the host's own cell, with a k-mesh of 3×3×3, and on the defect's closed shells, with the supercell's 48 sites and one k-point. A closed shell's quasiparticle gives the level with the atoms held, and our own code corrects that for the cell's size, taking its charge as a point. VASP's energy of the relaxation that follows is added where an electron leaves, and subtracted where one arrives. A level that takes several electrons at once is the mean of its steps. These levels weren't converged in the cell's size or checked against measurements, and a d or f level can depend strongly on the functional from which G₀W₀ starts.", "host's_gap_eV": 1.12, "levels": {"(+2/0)": {"r²SCAN+rVV10's_level_as_percent_of_HSE06's_gap": 37, "G₀W₀'s_level_above_its_valence_band_eV": 0.47, "as_percent_of_its_gap": 42, "steps": [{"from_charge": 2, "to_charge": 1, "G₀W₀'s_level_with_the_atoms_held_eV": 1.38, "r²SCAN+rVV10's_relaxation_energy_eV": 0.52, "change_in_a_larger_supercell_eV": -0.03}, {"from_charge": 0, "to_charge": 1, "G₀W₀'s_level_with_the_atoms_held_eV": -0.27, "r²SCAN+rVV10's_relaxation_energy_eV": 0.38, "change_in_a_larger_supercell_eV": -0.01}]}}}}, "HSE06": {"method": {"name": "HSE06 supercell at one k-point, with the atoms relaxed from where r²SCAN+rVV10 left them after a search in PBEsol, and corrected for its size, with r²SCAN+rVV10's changes of energy in a larger supercell of 96 atoms at four k-points", "program": "Our DFT code, after the semilocal runs in VASP 6.6.1, with our own scripts for the search, the relaxations and the size correction", "known_error": "As it's run here, against 18 measured levels of s and p elements on a site (13 in Si or Ge), this method was 0.08 eV off on average, or 9% of the gap (36% at worst), and mostly too high, where guessing mid-gap is 32% off. That passed our mark. The tests of the method as it's run here weren't blind: the calculation, and our rules for which values count, were refined after results on those cases had been seen, though nothing was fitted to them."}, "values": {"host_band_gap_eV": 1.15, "stable_charges": [2, 0], "transition_levels": [{"charges": "+2/0", "above_valence_band_eV": 0.55, "below_conduction_band_eV": 0.6}]}, "second_code": {"method": "For a random sample, VASP repeated this study in HSE06 with its own PAW files, from the same structures of r²SCAN's, which it relaxed. It shares the host's gap, the step from the supercell's k-point to the valence-band top, the permittivity and r²SCAN's changes in a larger supercell. It tried only the spins that r²SCAN had, and made no search for a lower state.", "levels_above_valence_band": {"(+2/0)": {"dft_eV": 0.55, "VASP_eV": 0.56, "difference_as_percent_of_the_gap": 1.0}}, "formation_energy_from_the_elements_in_mid_gap": {"dft_eV": -1.56, "VASP_eV": -1.61, "difference_as_percent": -3.0}}}, "DD-RSH-CAM": {"method": {"name": "DD-RSH-CAM supercell at one k-point, with the atoms relaxed from where r²SCAN+rVV10 left them after a search in PBEsol, and corrected for its size, with r²SCAN+rVV10's changes of energy in a larger supercell of 96 atoms at four k-points", "program": "Our DFT code, after the semilocal runs in VASP 6.6.1, with our own scripts for the search, the relaxations and the size correction", "known_error": "As it's run here, against 16 measured levels of s and p elements on a site (13 in Si or Ge), this method was 0.10 eV off on average, or 10% of the gap (42% at worst), and mostly too high, where guessing mid-gap is 31% off. That passed our mark. It gave no value for 2 more. The tests of the method as it's run here weren't blind: the calculation, and our rules for which values count, were refined after results on those cases had been seen, though nothing was fitted to them."}, "values": {"host_band_gap_eV": 1.18, "stable_charges": [2, 0], "transition_levels": [{"charges": "+2/0", "above_valence_band_eV": 0.51, "below_conduction_band_eV": 0.66}]}, "second_code": {"method": "For a random sample, VASP repeated this study in DD-RSH-CAM with its own PAW files, from the same structures of r²SCAN's, which it relaxed. It shares the host's gap, the step from the supercell's k-point to the valence-band top, the permittivity and r²SCAN's changes in a larger supercell. It tried only the spins that r²SCAN had, and made no search for a lower state.", "levels_above_valence_band": {"(+2/0)": {"dft_eV": 0.51, "VASP_eV": 0.55, "difference_as_percent_of_the_gap": 3.1}}}}}, "formation_energy_from_the_elements_in_mid_gap": {"about": "The guest comes from its element at 0 K, and any atom that it replaces returns to its own, so no compound limits their chemical potentials. The Fermi level is in the middle of HSE06's gap, and each method has its own lowest charge there. The elements have r²SCAN's structures and magnetic orders in each method, but for weak moments and moves worth under 0.05 eV, and any change that r²SCAN found in a larger supercell is added in each. Unless it's noted otherwise, the r²SCAN and rev-vdW-DF2 values are VASP's, shifted by our DFT code's difference from it on single points in r²SCAN. The HSE06 value comes from the same code and supercells as its levels, with no dispersion forces. The rev-vdW-DF2 value comes from single points in VASP on r²SCAN's structures and spins, at each charge within 0.5 eV of the lowest in r²SCAN. HSE06's and rev-vdW-DF2's formation energies haven't been checked against measurements.", "r²SCAN+rVV10": {"program": "VASP, shifted towards our DFT code", "charge": 0, "energy_eV": -1.81}, "HSE06": {"program": "our DFT code", "charge": 0, "energy_eV": -1.56, "by_charge_with_fermi_level_at_valence_band_top_eV": {"+2": -2.66, "0": -1.56}}, "rev-vdW-DF2": {"program": "VASP, shifted towards our DFT code", "charge": 0, "energy_eV": -2.04}, "agreement": {"on_the_sign": "they agree", "spread_eV": 0.48, "spread_as_percent_of_the_mean_size": 27}}, "explaining_quantities": {"about": "These are for the first supercell, and the charges that came out stable, except those whose energy is only an estimate. Each functional relaxes from the last one's structure, and stops once it's predicted to gain under 8 meV more (16 in r²SCAN, after its first step), so distances may be a few hundredths of an Å off its own minimum, or still the last one's. One k-point can split bonds that should be equal, by as much as 6% for a soft centre in a narrow gap, and so a splitting of that size doesn't show a real distortion. A guest's move off its site may be false too. Orbitals are Kohn–Sham ones at the supercell's one k-point, which misses the band edges, and count from that functional's own valence-band top with no correction for the cell's charge, so they aren't transition levels. The nearest atoms needn't all be bonded.", "host_band_edges_on_r²SCAN+rVV10's_structure_with_the_mean_potentials_aligned": {"r²SCAN+rVV10": {"valence_band_top_eV": 0.0, "conduction_band_bottom_eV": 0.81}, "HSE06": {"valence_band_top_eV": -0.21, "conduction_band_bottom_eV": 0.93}}, "host_static_permittivity_in_r²SCAN_principal_values": [13.2, 13.2, 13.2], "r²SCAN+rVV10": {"moments_and_shares": "within VASP's atomic spheres", "nearest_atoms_of_the_replaced_atom_Å": {"In": [2.56, 2.56, 2.56, 2.56]}, "by_charge": {"+2": {"nearest_atoms_Å": {"In": [2.25, 2.25, 3.4, 3.45]}, "guest_off_its_site_Å": 0.67, "largest_move_of_a_host_atom_Å": 0.44, "the_cell's_moment_μB": 0, "highest_filled_orbital": {"eV": -0.67, "percent_on_the_guest": 0}, "lowest_empty_orbital": {"eV": 1.28, "percent_on_the_guest": 2}}, "0": {"nearest_atoms_Å": {"In": [2.21, 2.21, 3.07, 3.1]}, "guest_off_its_site_Å": 1.13, "largest_move_of_a_host_atom_Å": 0.59, "the_cell's_moment_μB": 0, "highest_filled_orbital": {"eV": -0.28, "percent_on_the_guest": 3}, "lowest_empty_orbital": {"eV": 1.7, "percent_on_the_guest": 1}}}}, "HSE06": {"moments_and_shares": "Hirshfeld's and Voronoi's, in our DFT code", "nearest_atoms_of_the_replaced_atom_Å": {"In": [2.56, 2.56, 2.56, 2.56]}, "by_charge": {"+2": {"nearest_atoms_Å": {"In": [2.25, 2.25, 3.48, 3.52]}, "guest_off_its_site_Å": 0.7, "largest_move_of_a_host_atom_Å": 0.5, "the_cell's_moment_μB": 0, "highest_filled_orbital": {"eV": -0.71, "percent_on_the_guest": 0}, "lowest_empty_orbital": {"eV": 1.81, "percent_on_the_guest": 10}}, "0": {"nearest_atoms_Å": {"In": [2.21, 2.21, 3.12, 3.14]}, "guest_off_its_site_Å": 1.15, "largest_move_of_a_host_atom_Å": 0.58, "the_cell's_moment_μB": 0, "highest_filled_orbital": {"eV": -0.27, "percent_on_the_guest": 4}, "lowest_empty_orbital": {"eV": 2.12, "percent_on_the_guest": 3}}}}, "DD-RSH-CAM": {"moments_and_shares": "Hirshfeld's and Voronoi's, in our DFT code", "nearest_atoms_of_the_replaced_atom_Å": {"In": [2.56, 2.56, 2.56, 2.56]}, "by_charge": {"+2": {"nearest_atoms_Å": {"In": [2.18, 2.19, 3.61, 3.63]}, "guest_off_its_site_Å": 0.82, "largest_move_of_a_host_atom_Å": 0.53, "the_cell's_moment_μB": 0, "highest_filled_orbital": {"eV": -0.7, "percent_on_the_guest": 0}, "lowest_empty_orbital": {"eV": 1.86, "percent_on_the_guest": 10}}, "0": {"nearest_atoms_Å": {"In": [2.16, 2.16, 3.16, 3.19]}, "guest_off_its_site_Å": 1.2, "largest_move_of_a_host_atom_Å": 0.58, "the_cell's_moment_μB": 0, "highest_filled_orbital": {"eV": -0.25, "percent_on_the_guest": 4}, "lowest_empty_orbital": {"eV": 2.21, "percent_on_the_guest": 3}}}}}, "structure": {"host": {"relaxed_in": "r²SCAN+rVV10", "relaxed_by": "our DFT code", "cell": {"a": 5.934}, "sites": [["In", "4e", 0.2539, 0.2539, 0.2539], ["As", "1a", 0, 0, 0], ["P", "3c", 0, 0.5, 0.5]], "starting_structure": "an ordered model of a disordered alloy, made by putting other elements into a structure from the Materials Project or the Crystallography Open Database and relaxing it with the learned potential PET-OMat"}, "defect_in_r²SCAN+rVV10": {"supercell_vectors_Å": [[-5.934, -5.934, 5.934], [-5.934, 5.934, 5.934], [-5.934, 0.0, -11.868]], "the_16_nearest_atoms_from_the_guest_by_charge_Å": {"+2": [["In", -0.97, -1.44, 1.42], ["In", -0.96, 1.43, -1.45], ["In", 2.43, 1.69, 1.67], ["In", 2.44, -1.71, -1.74], ["P", -2.33, 2.95, 0.03], ["P", -2.33, 0.04, 2.95], ["P", -2.33, -2.96, -0.05], ["P", -2.32, -0.05, -2.98], ["As", 0.68, -2.88, 2.85], ["As", 0.66, 2.87, -2.91], ["As", 0.58, -2.96, -2.97], ["As", 0.63, 2.96, 2.96], ["In", -3.83, 1.46, 1.45], ["In", -3.82, -1.47, -1.49], ["P", 3.67, -0.05, 2.96], ["P", 3.67, 2.98, -0.08]], "0": [["In", -0.66, 1.49, -1.49], ["In", -0.63, -1.5, 1.5], ["In", 2.71, 1.05, 1.02], ["In", 2.7, -1.07, -1.09], ["P", -1.93, -0.06, -3.0], ["P", -1.93, 3.01, 0.07], ["P", -1.93, 0.03, 3.01], ["P", -1.94, -3.02, -0.01], ["In", -3.38, -1.46, -1.43], ["As", 1.28, 2.73, 2.69], ["As", 1.19, -2.74, -2.72], ["In", -3.4, 1.57, 1.59], ["As", 1.2, -2.85, 2.8], ["As", 1.11, 2.85, -2.88], ["In", -0.32, 1.49, 4.37], ["In", -0.33, 4.41, 1.48]]}}}, "notes": {"on all the methods": ["Charges from +4 to −4 were calculated, in a supercell of 48 atoms whose images lie 10.3 Å apart. There, at one mean-value k-point, away from Γ, VASP relaxed 70 defect structures with PBEsol, and then, with r²SCAN+rVV10, the best at each charge that the defect held. A relaxation stops, often at its first step in the second functional, once it is predicted to gain under 4 meV more in the first or 8 meV in the second (16 after its first step), and that gain is counted. One that runs out of steps may have up to 50 meV left. The size correction (after Kumagai and Oba) uses a static permittivity of 13.2. Of the structures in PBEsol, 28 began from random distortions, at charges of +2, +1 and 0. Where PBEsol left other forms near the best there, the lowest few were relaxed in r²SCAN+rVV10 too. Last, ten in PBEsol began from the best structure of a nearby charge. That stage found no clearly lower state that is counted. Since the first supercell's size can decide between close structures, one more of them, at a charge of +2, was relaxed in r²SCAN+rVV10 in a larger one too. No clearly lower state came of that.", "Only the nearest neighbours are listed, so longer bonds may be left out.", "Every value leaves out spin–orbit coupling, which in r²SCAN+rVV10 narrows the host's gap by 0.05 eV (6%).", "The host was relaxed with its symmetry kept. On a coarser k-mesh that both codes took, VASP's gap with the supercell's PAW files differs from our DFT code's in HSE06 by −0.004 eV (−0.3%), and in DD-RSH-CAM by −0.033 eV (−2.8%).", "DD-RSH-CAM's share of exact exchange comes from the electronic permittivity in r²SCAN, and wasn't made self-consistent. Fitted to the screening in the random-phase approximation on r²SCAN's bands, its inverse range is 1.20 Å⁻¹.", "The search can still miss a lower structure. In 91 settled defects of a random sample, twelve further random starting structures at each charge that they held lowered the least energy at some Fermi level by over 0.1 eV in 11, in r²SCAN's first supercell. The median of those falls was 0.4 eV (17% of the gap), and the largest 1.9 eV. Counting unstable charges too, 27 of 424 states fell by over 0.1 eV. This record's values include no such further random structures.", "To scale any error here, 0.1 eV is 8.7% of this crystal's gap in HSE06. The tests and other runs of ours that the methods' notes cite mostly used earlier builds of the programs."], "on r²SCAN+rVV10": ["Aligned by the mean electrostatic potential, HSE06's valence-band top lies 0.21 eV below r²SCAN+rVV10's, and its conduction-band bottom 0.12 eV above r²SCAN+rVV10's, whose gap is 0.81 eV with the supercell's settings. Unless it is said below, a deep level stays put while those edges move, so its depth changes by that edge's shift.", "With r²SCAN+rVV10, VASP also relaxed the states that are stable or nearly so in a larger supercell, of 96 atoms whose images lie 14.5 Å apart, and corrected them likewise. That changed their energies by −0.04 eV at +2, −0.07 eV at +1 and −0.08 eV at 0. In that cell they and the perfect crystal were last relaxed with four k-points in place of one, which by itself changed their energies by up to 0.05 eV. The results include those changes, while the structures and the relaxation that follows a capture are the first cell's. Any other charge takes the change of the nearest one that was repeated. Counting from the valence-band top, the first cell alone gave (+2/0) at 0.44 eV.", "The level (+2/0) takes more than one electron at once (negative U), and there the charge +1 lies 0.27 eV higher.", "At a charge of +2, it has 2 In at 2.25 Å, where P had 4 In at 2.56 Å (of which 2 In are now 3.40 to 3.45 Å away), and lies 0.7 Å off the site. At a charge of 0, it has 2 In at 2.21 Å, where P had 4 In at 2.56 Å (of which 2 In are now 3.07 to 3.10 Å away), and lies 1.1 Å off the site.", "These energies put the crystal 4 meV per atom above its competing phases of other formulas, which is within the functional's error, so it is taken as level with them, which narrows the chemical potentials' range or fixes them.", "At a charge of +1 the defect can capture a hole from the valence-band top, which frees 0.69 eV. The atoms then move, by 10.1 amu^½ Å in mass-weighted distance, and give 0.84 eV to phonons, which is more than that, so it gives off no light. Of that relaxation, 0.03 eV is the correction for the cell's size, mostly for the ions' polarisation beyond it. The motion and its forces are only those within the cell. By the forces that set off that motion, the phonons' mean energy is 13 meV, and so the Huang–Rhys factor is 63. The two states' parabolas cross 0.01 eV up, which is the classical barrier to capture without light. Any error in HSE06's gap passes into these energies. This capture is at the level (+2/+1), 0.69 eV above the valence-band top and 0.46 eV below the conduction-band bottom. That isn't among the levels above, since the state at a charge of +1 misses being stable by 0.27 eV where it comes nearest. In that state, with one unpaired electron and 43% of the atoms' spin on two In, it has 2 In at 2.25 Å, where P had 4 In at 2.56 Å (of which 2 In are now 3.03 to 3.08 Å away), and lies 0.8 Å off the site. Stiff modes rule the phonons' mean energy, so the Huang–Rhys factor is a lower bound. In our tests of an earlier version of this method in GaN, emission peaks were 0.15 to 0.9 eV too low, or 4 to 26% of its gap.", "With the Fermi level at the valence-band top, the formation energy is 3.73 eV at a charge of +4, 6.50 eV at −3 and 8.44 eV at −4. By these runs those charges are never stable, and in a larger cell the defect may not keep them.", "F₂ is taken as no richer than at 1000 K and 1 bar, and all else is at 0 K.", "The chemical potentials rest on energies at 0 K in r²SCAN+rVV10, by our DFT code, of the elements, the host and any competing phases, each relaxed within its symmetry and searched for lower magnetic states in small cells. Those phases were picked from lists of known and predicted crystals by earlier calculations and learned potentials' estimates, so one may have been missed. Unmeasured cells that seem to be only the host with a little of the guest weren't counted.", "The potentials depend on a compound of which our lists have no measured structure. If it isn't really so stable, the defect would usually cost less."], "on HSE06": ["Our DFT code then relaxed the perfect cell and eight of the defect's structures in HSE06, on the same lattice but without dispersion forces. The perfect cell's atoms hardly moved. The valence-band top and the gap of 1.15 eV are HSE06's by our DFT code for the crystal's own cell, whose atoms were relaxed likewise, but on a k-mesh and with its symmetry kept. That hardly changed the gap.", "At each structure's end our DFT code searched for a lower electronic state, with the net spin free. The atoms were held in that search, so it can miss a state that is lower only once they have moved. For the states that count it found none more than 0.03 eV lower.", "With r²SCAN+rVV10, VASP also relaxed the states that are stable or nearly so in a larger supercell, of 96 atoms whose images lie 14.5 Å apart, and corrected them likewise. That changed their energies by −0.04 eV at +2, −0.07 eV at +1 and −0.08 eV at 0. In that cell they and the perfect crystal were last relaxed with four k-points in place of one, which by itself changed their energies by up to 0.05 eV. HSE06 wasn't run in that cell, and its energies at those charges are given the same changes. Any other charge takes the change of the nearest one that was repeated.", "As the Fermi level rises through the gap, the defect's charge goes from +2 to 0. (+2/0) lies 0.55 eV above the valence-band top and 0.60 eV below the conduction-band bottom. It takes more than one electron at once (negative U), and there the charge +1 lies 0.32 eV higher. No negative state was found to be stable in the gap.", "Counting from the valence-band top, the study from r²SCAN+rVV10's energies, in the same gap, has (+2/0) at 0.42 eV.", "At a charge of +2, it has 2 In at 2.25 Å, where P had 4 In at 2.56 Å (of which 2 In are now 3.48 to 3.52 Å away), and lies 0.7 Å off the site. At a charge of 0, it has 2 In at 2.21 Å, where P had 4 In at 2.56 Å (of which 2 In are now 3.12 to 3.14 Å away), and lies 1.2 Å off the site.", "The defect's own relaxation in HSE06 gained 0.04 eV at +4, 0.02 eV at +2, 0.04 eV at +1, 0.02 eV at 0, 0.01 eV at −1, 0.01 eV at −2, 0.01 eV at −3 and 0.01 eV at −4.", "The following capture's numbers are only for information, and aren't settled, since one of its two states isn't counted as stable. At a charge of +1 the defect can capture a hole from the valence-band top, which frees 0.87 eV. The atoms then move, by 8.8 amu^½ Å in mass-weighted distance, and give 0.79 eV to phonons, so the emission peaks at 0.08 eV. Of that relaxation, 0.05 eV is the correction for the cell's size, mostly for the ions' polarisation beyond it. The motion and its forces are only those within the cell. By the forces that set off that motion, the phonons' mean energy is 15 meV, and so the Huang–Rhys factor is 53. That makes the band 0.25 eV wide at half its height in the cold, and 0.48 eV at 300 K. The two states' parabolas cross 0.00 eV up, which is the classical barrier to capture without light. Any error in HSE06's gap passes into these energies. This capture is at the level (+2/+1), 0.87 eV above the valence-band top and 0.28 eV below the conduction-band bottom. That isn't among the levels above, since the state at a charge of +1 misses being stable by 0.32 eV where it comes nearest. In that state, with one unpaired electron and 49% of the atoms' spin on two In, it has 2 In at 2.24 Å, where P had 4 In at 2.56 Å (of which 2 In are now 3.19 to 3.23 Å away), and lies 0.9 Å off the site."], "on DD-RSH-CAM": ["Our DFT code then relaxed the perfect cell and eight of the defect's structures in DD-RSH-CAM, on the same lattice but without dispersion forces. The perfect cell's atoms hardly moved. The valence-band top and the gap of 1.18 eV are DD-RSH-CAM's by our DFT code for the crystal's own cell, whose atoms were relaxed likewise, but on a k-mesh and with its symmetry kept. That hardly changed the gap. DD-RSH-CAM's share of exact exchange falls from 100% at short range to 10% at long range, which is the inverse of the crystal's electronic permittivity, and is half way between at 0.4 Å.", "At each structure's end our DFT code searched for a lower electronic state, with the net spin free. The atoms were held in that search, so it can miss a state that is lower only once they have moved. For the states that count it found none more than 0.03 eV lower.", "With r²SCAN+rVV10, VASP also relaxed the states that are stable or nearly so in a larger supercell, of 96 atoms whose images lie 14.5 Å apart, and corrected them likewise. That changed their energies by −0.04 eV at +2, −0.07 eV at +1 and −0.08 eV at 0. In that cell they and the perfect crystal were last relaxed with four k-points in place of one, which by itself changed their energies by up to 0.05 eV. DD-RSH-CAM wasn't run in that cell, and its energies at those charges are given the same changes. Any other charge takes the change of the nearest one that was repeated.", "As the Fermi level rises through the gap, the defect's charge goes from +2 to 0. (+2/0) lies 0.51 eV above the valence-band top and 0.66 eV below the conduction-band bottom. It takes more than one electron at once (negative U), and there the charge +1 lies 0.30 eV higher. No negative state was found to be stable in the gap.", "Counting from the valence-band top, the study from r²SCAN+rVV10's energies, in HSE06's gap of 1.1 eV, has (+2/0) at 0.42 eV. That puts (+2/0) 0.73 eV below HSE06's conduction-band bottom.", "At a charge of +2, it has 2 In at 2.19 Å, where P had 4 In at 2.56 Å (of which 2 In are now 3.61 to 3.63 Å away), and lies 0.8 Å off the site. At a charge of 0, it has 2 In at 2.16 Å, where P had 4 In at 2.56 Å (of which 2 In are now 3.18 Å away), and lies 1.2 Å off the site.", "The defect's own relaxation in DD-RSH-CAM gained 0.08 eV at +4, 0.04 eV at +2, 0.05 eV at +1, 0.03 eV at 0, 0.03 eV at −1, 0.02 eV at −2, 0.01 eV at −3 and 0.01 eV at −4.", "The following capture's numbers are only for information, and aren't settled, since one of its two states isn't counted as stable. At a charge of +1 the defect can capture a hole from the valence-band top, which frees 0.81 eV. The atoms then move, by 9.1 amu^½ Å in mass-weighted distance, and give 0.74 eV to phonons, so the emission peaks at 0.07 eV. Of that relaxation, 0.04 eV is the correction for the cell's size, mostly for the ions' polarisation beyond it. The motion and its forces are only those within the cell. By the forces that set off that motion, the phonons' mean energy is 15 meV, and so the Huang–Rhys factor is 50. That makes the band 0.25 eV wide at half its height in the cold, and 0.47 eV at 300 K. The two states' parabolas cross 0.00 eV up, which is the classical barrier to capture without light. Any error in DD-RSH-CAM's gap passes into these energies. This capture is at the level (+2/+1), 0.81 eV above the valence-band top and 0.36 eV below the conduction-band bottom. That isn't among the levels above, since the state at a charge of +1 misses being stable by 0.30 eV where it comes nearest. In that state, with one unpaired electron and 48% of the atoms' spin on two In, it has 2 In at 2.18 Å, where P had 4 In at 2.56 Å (of which 2 In are now 3.25 Å away), and lies 0.9 Å off the site."]}, "run_times": ["HSE06 single point, with a search for lower states, in our DFT code, 2 runs (48 atoms): 147 to 827 s each on 8 vCPUs (Intel Xeon).", "HSE06 relaxation, with a search for lower states, in our DFT code, 9 runs (48 atoms): 283 to 2,920 s each on 8 vCPUs (AMD EPYC, Intel Xeon).", "HSE06 band edges of the host in our DFT code, 2 runs (8 atoms): 12 to 28 s each on 16 vCPUs (AMD EPYC, Intel Xeon).", "HSE06 relaxation of the host's own cell in our DFT code (8 atoms): 31 s on 8 vCPUs (Intel Xeon).", "DD-RSH-CAM single point, with a search for lower states, in our DFT code, 2 runs (48 atoms): 524 to 925 s each on 8 vCPUs (Intel Xeon).", "DD-RSH-CAM relaxation, with a search for lower states, in our DFT code, 9 runs (48 atoms): 407 to 5,180 s each on 8 vCPUs (AMD EPYC, Intel Xeon).", "DD-RSH-CAM band edges of the host in our DFT code, 2 runs (8 atoms): 24 to 41 s each on 16 vCPUs (Intel Xeon).", "DD-RSH-CAM relaxation of the host's own cell in our DFT code (8 atoms): 18 s on 8 vCPUs (AMD EPYC).", "HSE06 single point of a reference in our DFT code, 2 runs (2 to 4 atoms): 5 to 20 s each on 8 vCPUs (AMD EPYC).", "r²SCAN+rVV10 single point, with a search for lower states, in our DFT code, 3 runs (48 atoms): 50 to 185 s each on 8 vCPUs (AMD EPYC, Intel Xeon).", "r²SCAN+rVV10 single point of a reference in our DFT code, 2 runs (2 to 4 atoms): 4 s each on 8 vCPUs (AMD EPYC).", "G₀W₀ of the host in our DFT code (8 atoms): 35 s on 16 vCPUs (Intel Xeon).", "G₀W₀ of a doped supercell in our DFT code, 2 runs (48 atoms): 661 to 754 s each on 16 vCPUs (Intel Xeon)."]}